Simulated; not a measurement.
{"step": "MoF2* + H* → MoF* + HF*", "face": "Mo(110)", "about": "Part of a network of reactions for the thermal atomic layer deposition of Mo on itself. The slab was cut from the crystal at rev-vdW-DF2's lattice (a = 3.149 Å), and is 6.7 Å thick, with its lowest 50% of atoms held. In rev-vdW-DF2's tests of this slab with Cl, CO and an adatom, a finer k-mesh than the energies' moved an energy of adsorption by up to 0.03 eV (1.5%), a wider cell (where the site was the same) by 0.02 eV (0.8%), and more held layers by 0.02 eV (0.9%), where the percentages are of those energies' mean size. ", "method": "Plane-wave PAW DFT in our DFT code. rev-vdW-DF2 made the structures and vibrations, from starts that learned potentials proposed, and r²SCAN+rVV10, optB88-vdW and RPBE are single points on those structures. optB88-vdW is close kin to rev-vdW-DF2, so their agreement shows little, and RPBE has no dispersion, so it binds large fragments too weakly. A star marks what is adsorbed. Each fragment is alone in its cell on a clean face, where a film that grows is crowded and rough. Energies are electronic, with no zero-point energy unless they say so. The slab is Mo64, with its lowest 32 atoms held, in a cell of 1.12 nm² by 22.5 Å, with a dipole correction. Its k-mesh is 2×2 shifted for structures and 3×3 for energies, which are extrapolated from a Gaussian smearing of 0.2 eV. Each energy had a search for lower electronic states. rev-vdW-DF2's also tested for a magnet, and the other methods have spin only where it found one. Wavenumbers are with the slab held still, so by the reduced mass the stretch of a bond to one of its atoms is too low, by up to about half where that atom is much the lighter. Reactants and products are each at their lowest found, and apart, from runs that aren't among those timed here. Atoms count as bonded within 1.22 times the sum of their covalent radii plus 0.1 Å, and hollows of different stacking aren't told apart.", "search": "The learned potential PET-MAD began 36 scans and 80 guesses with the bonds half made, and refined the lowest, which it also tried at 24 other places. DFT tried 3 of the lowest paths, and a lower one may exist. Moves between sites and conformers are taken to be faster than the step. One calculator jumped between all these structures, which is the likely cause of any warning on its trajectory's energy.", "known_errors": ["Against 15 barriers of small molecules on Ru, Rh, Ir and NiAl, derived from measurements (three are those of functionals that match molecular beams, one of them RPBE), the mean absolute error was 0.41 eV (46% of the mean size) in rev-vdW-DF2, 0.50 (55%) in r²SCAN+rVV10, 0.35 (39%) in optB88-vdW and 0.16 (18%) in RPBE. On average rev-vdW-DF2 put the 7 from the gas 0.56 eV (77%) too low, the 5 splittings on the surface 0.29 eV (31%) too low and the 3 recombinations 0.28 eV (22%) too high. In rev-vdW-DF2, 29 differences between them of over 0.2 eV (0.87 on average) were 58% off, and 86% had the right sign. So rev-vdW-DF2 missed our pass mark (0.2 eV and 25%, with differences under 50% off and 85% right in sign). RPBE met it. Trends between faces are barely tested. No measured case had a halogen, a precursor or a large ligand, or was on Mo or a silicide.", "In all 26 whole reactions that were checked against tabulated enthalpies (of metal halides, carbonyls and RuO₄), all four methods put the way from the gaseous precursor to the film too far uphill, by a mean 1.6 to 1.9 eV a molecule (47% to 57% of the mean size). Their spread doesn't show this error, and how it's shared among the steps is unknown.", "A random 162 steps were searched again on PET-MAD alone, about three times as hard and from another seed. In rev-vdW-DF2 its top was over 0.1 eV lower (about 14% of a typical barrier) in 24, and that much higher in 11. Only 10 of the lower ones were converged saddles that lead to the products, and those were at most 0.5 eV lower.", "As a test of the program alone, VASP made r²SCAN+rVV10 single points on the same structures for 1099 steps of smaller fragments without spin. Its barriers differed from our DFT code's by a mean 0.004 eV (0.6% of their mean size), and by at most 0.03."], "outcome": "The top is a saddle that was converged on DFT's forces, with a negative curvature along its mode. DFT relaxations from its two sides gave the structures before and after it. Those could stop at 0.05 eV/Å, so either may be a shelf and no true minimum.", "top_above_the_reactants_eV": {"rev-vdW-DF2": 2.25, "r²SCAN+rVV10": 2.45, "optB88-vdW": 2.29, "RPBE": 1.96, "range": "0.49 eV, 22% of their mean size (0.20 eV without RPBE)"}, "reaction_energy_eV": {"rev-vdW-DF2": 1.98, "r²SCAN+rVV10": 2.13, "optB88-vdW": 2.03, "RPBE": 1.61, "range": "0.52 eV, 27% of their mean size (0.15 eV without RPBE)", "signs": "agree"}, "rates": {"about": "By transition-state theory, at kT/h over the highest in free energy of the top and the two sides, with no tunnelling, diffusion or count of equivalent paths. Where two fragments meet, a constant is per site, and is to be multiplied by both coverages. The adsorbate's atoms vibrate harmonically on a rigid slab, with imaginary modes and those under 50 cm⁻¹ raised to that, which understates the entropy of what is loosely bound.", "°C": [200, 300, 400], "forward": {"rev-vdW-DF2_zero_point_change_to_the_top_eV": 0.03, "rev-vdW-DF2_prefactor_over_the_top_at_300_°C_per_s": "1.0e+14", "log10_rate_constant_per_s": {"rev-vdW-DF2": [-10.4, -6.1, -3.0], "r²SCAN+rVV10": [-12.5, -7.8, -4.5], "optB88-vdW": [-10.8, -6.4, -3.3], "RPBE": [-7.2, -3.4, -0.8], "range": [5.3, 4.4, 3.7], "range_without_RPBE": [2.1, 1.7, 1.5]}}, "backward": {"rev-vdW-DF2_zero_point_change_to_the_top_eV": 0.0, "rev-vdW-DF2_prefactor_over_the_top_at_300_°C_per_s": "5.4e+11", "log10_rate_constant_per_s": {"rev-vdW-DF2": [8.8, 9.3, 9.6], "r²SCAN+rVV10": [8.3, 8.9, 9.3], "optB88-vdW": [8.9, 9.4, 9.8], "RPBE": [8.0, 8.6, 9.1], "range": [0.9, 0.8, 0.7], "range_without_RPBE": [0.6, 0.5, 0.5]}}}, "in_rev-vdW-DF2": {"apart": {"MoF2*": "Mo to 4 Mo; F to 1 Mo (×2)", "H*": "H to 3 Mo", "MoF*": "Mo to 4 Mo", "HF*": "F to 1 Mo"}, "along_the_path": {"before": {"eV_against_the_top_on_the_structures_mesh": -2.16, "parting_Mo1–F2_Å": 1.98, "forming_F2–H4_Å": 2.46, "bonded": "Mo to 4 Mo; F to 1 Mo (×2); H to 3 Mo"}, "top": {"eV_against_the_top_on_the_structures_mesh": 0.0, "parting_Mo1–F2_Å": 3.37, "forming_F2–H4_Å": 0.97, "bonded": "Mo to 4 Mo; F to 1 Mo"}, "after": {"eV_against_the_top_on_the_structures_mesh": -0.15, "parting_Mo1–F2_Å": 3.64, "forming_F2–H4_Å": 1.02, "bonded": "Mo to 4 Mo; F to 1 Mo (×2)"}}, "at_the_top": {"bonds_to_the_slab_Å": {"Mo1–Mo(s)": [2.4, 2.4, 2.59, 3.13], "F3–Mo(s)": [2.21]}, "own_bonds_Å": {"Mo1–F3": 2.06, "F2–H4": 0.97}, "bader_charge_e": -0.52, "bader_charges_e": {"Mo1": 0.35, "F2": -0.75, "F3": -0.7, "H4": 0.58}, "work_function_eV": {"clean": 4.84, "with_it": 5.14}, "d_band_centre_of_the_bonded_atoms_when_clean_eV": -0.21, "largest_move_of_a_slab_atom_Å": 0.18, "wavenumbers_cm-1": "64i 43 92 99 110 147 200 233 356 433 518 3137", "structure_Å": "Mo1 0.00 0.00 1.82; F2 3.08 0.33 3.13; F3 -1.63 1.14 2.37; H4 2.68 0.13 2.28; Mo(s) -0.64 -1.47 0.03; Mo(s) -1.62 1.16 0.16; Mo(s) 2.11 -1.49 0.05; Mo(s) 1.18 1.10 0.04"}}, "run_times": ["a search for a fragment's poses with the learned potential PET-MAD (67 atoms): 107 s on 16 vCPUs (AMD EPYC).", "a search for a step's saddles with the learned potential PET-MAD (68 atoms): 1,928 s on 16 vCPUs (AMD EPYC).", "rev-vdW-DF2 search for a saddle and its ends in our DFT code, with the learned potential PET-MAD choosing the steps (68 atoms): 1,249 s on 16 vCPUs (AMD EPYC).", "rev-vdW-DF2 relaxation of a slab in our DFT code (64 atoms): 29 s on 16 vCPUs (AMD EPYC).", "rev-vdW-DF2 single point on a slab in our DFT code, with a search for lower electronic states, 3 runs (64 to 68 atoms): 19 to 242 s each on 16 vCPUs (AMD EPYC).", "r²SCAN+rVV10 single point on a slab in our DFT code, with a search for lower electronic states, 2 runs (64 to 68 atoms): 109 to 123 s each on 16 vCPUs (AMD EPYC).", "optB88-vdW single point on a slab in our DFT code, with a search for lower electronic states, 2 runs (64 to 68 atoms): 37 to 41 s each on 16 vCPUs (AMD EPYC).", "RPBE single point on a slab in our DFT code, with a search for lower electronic states, 2 runs (64 to 68 atoms): 32 s each on 16 vCPUs (AMD EPYC).", "rev-vdW-DF2 force constants of an adsorbate by finite differences in our DFT code (68 atoms): 228 s on 16 vCPUs (AMD EPYC)."]}